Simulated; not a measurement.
{"formula": "Ag3PO4", "space_group": "Pmn2_1", "property": "elastic stiffness", "method": {"name": "r²SCAN, from the stresses under strains of about 1% with the atoms relaxed, at 0 K", "program": "dft", "known_error": "In our tests of r²SCAN on semiconductors and insulators without moments, the bulk modulus was typically 6% from the measured one (167 crystals), and the shear modulus 4%, mostly too high (57)."}, "notes": ["The constants are the independent ones, in Voigt's notation, with x along a and y in the plane of a and b.", "The first three moduli are a polycrystal's, as Hill's means of Reuss's and Voigt's bounds, and they give the sound speeds and the Debye temperature. The hydrostatic bulk modulus is a single crystal's, in the limit of zero pressure. The minimum conductivity is Cahill's estimate of what vibrations alone would carry in the same solid fully disordered, at high temperature, and isn't the crystal's.", "An elastically stable crystal can still have unstable vibrations.", "The remaining notes are on the crystal's structure and ground state.", "r²SCAN puts Cu's and Ag's filled d levels too high, so such a compound's gap is typically 0.8 to 1.5 eV too narrow, and can close."], "caution": "Some of these results are doubtful; see the notes after them.", "values": {"bulk_modulus_GPa": 73.5, "shear_modulus_GPa": 8.9, "young_modulus_GPa": 25.7, "poisson_ratio": 0.44, "elastically_stable": true, "elastic_constants_GPa": {"C11": 125, "C12": 60.0, "C13": 63.4, "C22": 106, "C23": 54.9, "C33": 86.3, "C44": 5.2, "C55": 5.7, "C66": 2.6}, "density_g_per_cm3": 6.18, "hydrostatic_bulk_modulus_GPa": 72.3, "bulk_modulus_bounds_GPa": [72.3, 74.8], "shear_modulus_bounds_GPa": [5.9, 11.9], "universal_anisotropy_index": 5.1, "bulk_over_shear_modulus": 8.26, "young_moduli_along_x_y_z_GPa": [72.6, 65.7, 46.3], "linear_compressibilities_along_x_y_z_per_TPa": [2.26, 4.52, 7.05], "longitudinal_sound_speed_km_per_s": 3.72, "transverse_sound_speed_km_per_s": 1.2, "mean_sound_speed_km_per_s": 1.37, "debye_temperature_K": 169, "minimum_lattice_thermal_conductivity_W_per_m_K": 0.58}, "measured": ["Measured on Ag3PO4 (P-43n): density 6.37 g/cm³.", "Measured on Ag3PO4 (P-43n): density 6.4 g/cm³."], "structure": {"cell": {"a": 6.737, "b": 6.17, "c": 5.415}, "sites": [["Ag", "2a", 0, 0.1896, 0], ["Ag", "4b", 0.2128, 0.2924, 0.4663], ["P", "2a", 0, 0.7933, 0.4612], ["O", "2a", 0, 0.0129, 0.5976], ["O", "2a", 0, 0.8275, 0.179], ["O", "4b", 0.1872, 0.6629, 0.5385]], "relaxed_in": "r²SCAN", "starting_structure": "a calculated one from the Open Quantum Materials Database"}, "ground_state": {"method": "r²SCAN", "program": "dft", "energy_above_hull_meV_per_atom": 24, "magnetic_order": "none"}, "notes_on_the_results": {"notes": ["The crystal is so anisotropic that its polycrystal's shear modulus, and what follows from that, is only a rough guide.", "The remaining notes are on the crystal's structure and ground state.", "The crystal lies 24 meV per atom above another structure of this formula, one built by analogy with a form of Ag₃VO₄, in space group C2/c.", "Another structure of this formula, a measured one (COD 1007043) in space group P-43n, lies 12 meV per atom below the crystal."]}, "run_times": {"this_property": ["r²SCAN relaxation in a fixed cell for the elastic constants, 7 runs (16 atoms, 240 k-points): from 21 s (2 steps) to 60 s (6 steps) on 16 vCPUs (AMD EPYC), summing to 5.5 min.", "r²SCAN single point for the elastic constants (16 atoms, 240 k-points): 24 s on 4 vCPUs (AMD EPYC).", "Together these used 90 vCPU-minutes."]}}